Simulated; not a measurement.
{"material": "amorphous SiO₂/largely crystalline HfO₂ with an oxide layer of 75% Al and 25% Sr", "family": "dipole layers between amorphous silica and largely crystalline hafnia", "design": {"dopant": "Al", "codopant": "Sr", "share": 25}, "added_cations_1e14_per_cm2": {"Al": 5.44, "Sr": 1.81}, "method": "Learned potentials made this structure. NEP89 quenched the two films, and PET-MAD relaxed them, and then, with every mass set to 25 u, melted the middle of the stack at 5000 K, held it at 3200 K for 4.5 ps, cooled it to 1400 K in 9 ps and then to 100 K, and relaxed it. r²SCAN at 500 eV (PAW, Γ point, dipole correction) then relaxed it for up to 12 steps, towards 0.12 eV/Å. Atoms tagged 0 stayed where the potentials put them, and those tagged 2 moved as one body. The undoped stacks' and crystalline oxides' values were calculated beforehand in the DFT code, with the same PAW files. A threshold shift is the vacuum step of a blank, which is the same stack with a layer of HfO₂, less this stack's.", "check_against_measurements": "This method missed its check: for six elements, differences between mean shifts were 0.32 V off, where 0.25 was allowed and predicting no change gives 0.44. That supports a large change's direction, and not its size. The other quantities are unchecked. Measured with Al alone, in other stacks: +40 mV for each 10¹⁴/cm² (Suarez-Segovia et al., IEEE Electron Device Letters), and +0.12 V for 0.56 nm of its oxide (Zheng et al., IEEE Transactions on Electron Devices, 2022). Measured with Sr alone, in other stacks: the most negative of five caps of unknown dose (Kirsch et al., Applied Physics Letters, 2008), whose shifts were 0.25 to 0.6 V in size (Sivasubramani et al., VLSI Symposium 2007).", "limits": "There is no silicon channel, gate metal or fixed charge, and the layer was put at the interface by hand. The potentials have no explicit long-range electrostatics. PET-MAD's energies favour large dipoles more than r²SCAN's do, so it probably exaggerates differences between layers. The slab's free faces can set its gap. The melt's height is fixed by an assumed volume for each oxide, which the added thickness mostly repeats.", "note": "This is one small glass. Its step scatters from glass to glass by 0.6 to 1.2 V, depending on the layer, so only the mean of many is a prediction. A state's shares are as the DFT code divides it among the atoms, and another division would give other shares.", "zero_of_the_shifts": "The blank only adds HfO₂ to HfO₂, which should shift nothing, yet its vacuum step lies 0.26 ± 0.05 V from that of the stack with no layer, for an unknown cause. So the zero of these shifts is unsure by about that much, and those from the blank were mostly more negative than the measured ones. This layer's mean shift is negative from the blank and positive from the stack with no layer, so the calculation doesn't show which way it moves a threshold.", "threshold_shift_of_all_cells_V": {"mean": -0.218, "standard_error": 0.081, "cells": 128, "mean_from_the_stack_with_no_layer": 0.046}, "r2SCAN": {"vacuum_step_hafnia_less_silica_eV": -0.669, "slab_gap_eV": 4.119, "highest_filled_state_shares": {"O": 0.95, "Si": 0.0, "Hf": 0.05, "Sr": 0.0, "Al": 0.0}, "lowest_empty_state_shares": {"O": 0.5, "Si": 0.02, "Hf": 0.42, "Sr": 0.02, "Al": 0.04}, "threshold_shift_V": -1.153, "largest_force_left_eV_per_angstrom": 0.102, "dopants": {"Al": {"effective_coordination_number": 4.26, "oxygen_bond_angstrom": 1.797, "share_of_its_oxygens_on_Si": 0.35, "share_of_its_oxygens_on_Hf": 0.74}, "Sr": {"effective_coordination_number": 5.41, "oxygen_bond_angstrom": 2.58, "share_of_its_oxygens_on_Si": 0.45, "share_of_its_oxygens_on_Hf": 0.55}}, "Si_O_Si_bridges": 43, "oxygens_on_one_Si": 10, "O_O_bonds": 0}, "structure_from_the_learned_potentials": {"cell_angstrom": [10.5, 10.5, 28.0], "elements": "O O Si O O O O O O Si Si Si Si O O Si O Si O O O Si Si O O Si O O Si O O O O Si O Si Si O O Si O O O O O O O O Si O O O Si O O O O Si Si Si Si O Si Si O O O O O Si O O Hf O O Hf O Hf Hf O O O Hf Hf O O Hf O Hf O Hf O O O Hf O Hf O O O O O Hf O O O O O O O O O O O O O O O O Hf O O Hf Hf O O O Hf O O Hf Hf O O O Hf O O Hf Hf O Hf Hf Hf O O Sr O Sr Al O O Al Al O O O O Al O Al O Al", "tags": "1100100101001000111011101110101010011110011010010110010101100001001110102121212121212111222222121111122122221112111121111112112222112222122121221111111111111111111", "positions_angstrom": [[0.874, 4.811, 9.934], [4.4, 8.473, 9.736], [0.344, 5.976, 6.045], [9.718, 9.804, 5.234], [5.06, 3.016, 10.625], [4.152, 6.838, 7.732], [7.251, 0.693, 5.118], [8.507, 4.413, 11.571], [0.529, 8.757, 7.353], [7.256, 0.274, 11.12], [0.458, 9.596, 8.725], [3.5, 6.407, 6.305], [2.306, 5.123, 10.68], [6.832, 5.11, 6.595], [0.654, 3.058, 7.777], [5.507, 4.121, 6.464], [6.834, 10.483, 9.595], [9.263, 8.419, 11.087], [7.964, 5.48, 9.008], [6.113, 8.684, 7.738], [1.474, 2.193, 10.189], [4.233, 3.127, 9.21], [7.877, 5.558, 10.613], [4.323, 5.068, 5.848], [10.474, 8.552, 12.092], [3.212, 10.108, 13.244], [3.221, 4.711, 17.081], [5.189, 3.599, 7.972], [0.527, 3.289, 9.4], [5.562, 2.706, 5.592], [5.138, 7.674, 12.063], [8.28, 10.356, 7.322], [7.953, 1.674, 11.316], [6.818, 10.139, 8.005], [4.544, 0.043, 5.202], [1.987, 0.966, 9.234], [3.122, 4.912, 13.441], [6.124, 0.211, 12.341], [9.757, 9.001, 9.634], [5.759, 1.071, 5.755], [3.595, 9.379, 7.352], [2.79, 6.68, 10.892], [6.321, 5.322, 10.98], [9.48, 6.137, 6.975], [2.148, 4.419, 12.181], [8.721, 3.647, 7.326], [3.735, 7.748, 5.343], [1.907, 9.846, 9.623], [0.486, 8.895, 5.718], [9.567, 2.899, 9.895], [8.561, 6.975, 10.974], [1.92, 6.02, 6.523], [4.563, 8.34, 8.156], [9.931, 2.658, 12.736], [1.916, 9.595, 5.274], [3.283, 4.394, 9.595], [0.292, 7.362, 5.149], [3.815, 7.955, 11.151], [5.516, 4.146, 11.759], [8.717, 0.44, 5.85], [3.476, 9.358, 5.724], [0.119, 4.393, 5.567], [10.071, 3.192, 6.561], [9.069, 2.876, 11.445], [9.642, 1.796, 5.848], [0.574, 0.648, 8.349], [1.695, 10.241, 13.814], [3.812, 1.127, 13.274], [6.14, 3.176, 12.913], [8.234, 5.179, 7.462], [7.985, 9.373, 11.602], [5.866, 0.78, 7.351], [6.57, 5.698, 21.355], [2.708, 5.651, 19.284], [4.821, 6.812, 21.064], [6.499, 1.087, 16.919], [6.569, 4.325, 22.827], [3.106, 1.419, 17.709], [1.323, 3.035, 22.455], [6.693, 8.064, 18.896], [3.072, 4.326, 22.826], [6.501, 0.133, 18.995], [8.322, 8.285, 22.451], [1.322, 9.372, 18.843], [1.324, 9.54, 20.868], [4.961, 7.495, 17.191], [6.764, 6.336, 17.419], [10.238, 2.949, 18.711], [3.07, 5.698, 21.353], [3.071, 9.575, 22.827], [10.071, 0.452, 21.351], [10.071, 4.328, 22.828], [3.071, 1.885, 22.882], [6.571, 7.134, 22.88], [8.502, 8.8, 15.326], [1.323, 4.289, 20.871], [8.487, 4.035, 18.754], [6.814, 5.32, 19.075], [1.017, 6.4, 16.887], [8.356, 10.355, 16.98], [8.459, 7.641, 17.093], [8.319, 4.29, 20.872], [8.322, 3.034, 22.455], [10.232, 8.135, 18.656], [10.071, 1.886, 22.879], [3.07, 7.134, 22.878], [4.821, 1.563, 21.065], [10.071, 7.137, 22.879], [6.436, 1.489, 14.964], [7.802, 7.683, 13.822], [9.282, 10.177, 14.205], [8.32, 9.539, 20.867], [10.013, 0.145, 19.184], [10.068, 5.471, 19.183], [5.909, 4.979, 16.156], [2.85, 8.055, 16.007], [8.321, 6.814, 21.064], [1.378, 0.113, 17.269], [8.634, 5.226, 17.102], [6.278, 8.741, 13.221], [4.624, 10.204, 17.066], [2.95, 2.692, 19.19], [10.254, 1.488, 17.317], [6.571, 0.449, 21.354], [6.372, 9.016, 15.364], [3.148, 0.116, 19.261], [10.07, 9.578, 22.821], [1.322, 8.285, 22.451], [4.821, 9.536, 20.87], [1.323, 1.566, 21.064], [8.385, 9.244, 18.721], [1.654, 3.995, 18.683], [4.822, 4.287, 20.869], [6.572, 1.884, 22.881], [6.572, 9.576, 22.826], [4.822, 8.282, 22.453], [1.596, 2.58, 17.001], [8.321, 1.565, 21.063], [3.071, 0.449, 21.355], [3.069, 6.618, 17.575], [1.321, 6.814, 21.062], [4.947, 9.129, 18.848], [10.07, 5.7, 21.355], [4.822, 3.034, 22.453], [9.808, 2.261, 15.651], [4.742, 2.344, 16.868], [8.035, 3.567, 14.81], [3.108, 9.229, 11.885], [1.245, 2.257, 14.118], [1.497, 7.159, 15.284], [3.439, 1.693, 8.829], [3.019, 8.211, 18.854], [9.912, 6.552, 17.748], [0.19, 9.336, 13.617], [0.076, 8.068, 14.89], [3.498, 3.779, 14.555], [2.35, 6.134, 14.15], [7.667, 2.524, 17.622], [5.537, 1.585, 13.431], [4.303, 9.261, 14.143], [4.45, 3.961, 16.102], [4.475, 5.106, 12.566], [4.548, 8.811, 15.867]]}, "structure_after_r2SCAN": {"cell_angstrom": [10.5, 10.5, 28.0], "elements": "O O Si O O O O O O Si Si Si Si O O Si O Si O O O Si Si O O Si O O Si O O O O Si O Si Si O O Si O O O O O O O O Si O O O Si O O O O Si Si Si Si O Si Si O O O O O Si O O Hf O O Hf O Hf Hf O O O Hf Hf O O Hf O Hf O Hf O O O Hf O Hf O O O O O Hf O O O O O O O O O O O O O O O O Hf O O Hf Hf O O O Hf O O Hf Hf O O O Hf O O Hf Hf O Hf Hf Hf O O Sr O Sr Al O O Al Al O O O O Al O Al O Al", "tags": "1100100101001000111011101110101010011110011010010110010101100001001110102121212121212111222222121111122122221112111121111112112222112222122121221111111111111111111", "positions_angstrom": [[0.796, 4.736, 9.913], [4.364, 8.444, 9.73], [0.344, 5.976, 6.045], [9.718, 9.804, 5.234], [5.009, 2.94, 10.58], [4.152, 6.838, 7.732], [7.251, 0.693, 5.118], [8.573, 4.333, 11.516], [0.529, 8.757, 7.353], [7.235, 0.188, 11.106], [0.458, 9.596, 8.725], [3.5, 6.407, 6.305], [2.259, 5.007, 10.602], [6.832, 5.11, 6.595], [0.654, 3.058, 7.777], [5.507, 4.121, 6.464], [6.814, 10.472, 9.579], [9.249, 8.348, 11.023], [7.914, 5.428, 8.998], [6.113, 8.684, 7.738], [1.492, 2.149, 10.18], [4.208, 3.078, 9.16], [7.88, 5.474, 10.605], [4.323, 5.068, 5.848], [10.477, 8.463, 12.005], [3.134, 9.919, 13.204], [3.095, 4.28, 16.91], [5.189, 3.599, 7.972], [0.496, 3.205, 9.397], [5.562, 2.706, 5.592], [5.08, 7.501, 11.983], [8.28, 10.356, 7.322], [7.91, 1.594, 11.35], [6.818, 10.139, 8.005], [4.544, 0.043, 5.202], [1.997, 0.934, 9.216], [3.087, 4.643, 13.344], [6.044, 0.051, 12.239], [9.737, 8.987, 9.59], [5.759, 1.071, 5.755], [3.595, 9.379, 7.352], [2.74, 6.558, 10.815], [6.346, 5.18, 11.02], [9.48, 6.137, 6.975], [2.166, 4.207, 12.042], [8.721, 3.647, 7.326], [3.735, 7.748, 5.343], [1.903, 9.82, 9.612], [0.486, 8.895, 5.718], [9.558, 2.722, 9.885], [8.57, 6.899, 10.901], [1.92, 6.02, 6.523], [4.563, 8.34, 8.156], [9.884, 2.55, 12.747], [1.916, 9.595, 5.274], [3.218, 4.32, 9.484], [0.292, 7.362, 5.149], [3.757, 7.82, 11.095], [5.503, 4.003, 11.751], [8.717, 0.44, 5.85], [3.476, 9.358, 5.724], [0.119, 4.393, 5.567], [10.071, 3.192, 6.561], [9.054, 2.772, 11.433], [9.642, 1.796, 5.848], [0.574, 0.648, 8.349], [1.632, 10.049, 13.813], [3.72, 0.936, 13.167], [6.075, 2.974, 12.882], [8.234, 5.179, 7.462], [7.969, 9.285, 11.533], [5.866, 0.78, 7.351], [6.491, 5.248, 21.179], [2.636, 5.214, 19.106], [4.742, 6.362, 20.888], [6.41, 0.686, 16.808], [6.49, 3.875, 22.651], [3.028, 0.979, 17.544], [1.243, 2.584, 22.279], [6.617, 7.639, 18.71], [2.993, 3.876, 22.65], [6.407, -0.296, 18.838], [8.242, 7.835, 22.274], [1.245, 8.934, 18.678], [1.244, 9.09, 20.692], [4.859, 7.062, 17.045], [6.69, 5.937, 17.262], [10.164, 2.536, 18.552], [2.991, 5.248, 21.176], [2.991, 9.125, 22.651], [9.992, 0.002, 21.175], [9.992, 3.878, 22.651], [2.992, 1.434, 22.705], [6.492, 6.684, 22.704], [8.442, 8.435, 15.185], [1.243, 3.839, 20.695], [8.416, 3.625, 18.592], [6.746, 4.904, 18.901], [0.926, 6.061, 16.704], [8.249, 9.94, 16.83], [8.401, 7.225, 16.915], [8.24, 3.84, 20.696], [8.242, 2.584, 22.278], [10.142, 7.709, 18.508], [9.992, 1.436, 22.703], [2.991, 6.684, 22.701], [4.742, 1.113, 20.888], [9.992, 6.687, 22.702], [6.356, 1.116, 14.847], [7.748, 7.457, 13.592], [9.182, 9.895, 14.142], [8.24, 9.089, 20.691], [9.924, -0.282, 19.011], [9.985, 5.056, 18.998], [5.821, 4.574, 16.024], [2.797, 7.697, 15.838], [8.241, 6.364, 20.887], [1.291, -0.322, 17.107], [8.561, 4.81, 16.918], [6.217, 8.566, 13.123], [4.554, 9.797, 16.932], [2.877, 2.244, 19.02], [10.182, 1.061, 17.189], [6.491, -0.001, 21.178], [6.29, 8.561, 15.264], [3.066, -0.334, 19.086], [9.991, 9.128, 22.644], [1.243, 7.835, 22.275], [4.741, 9.086, 20.694], [1.243, 1.116, 20.888], [8.305, 8.816, 18.562], [1.591, 3.55, 18.524], [4.743, 3.837, 20.693], [6.493, 1.434, 22.704], [6.492, 9.126, 22.65], [4.742, 7.832, 22.277], [1.527, 2.148, 16.83], [8.242, 1.115, 20.887], [2.991, -0.001, 21.179], [2.973, 6.192, 17.398], [1.241, 6.364, 20.886], [4.845, 8.686, 18.692], [9.991, 5.25, 21.179], [4.743, 2.583, 22.277], [9.72, 1.862, 15.552], [4.648, 1.942, 16.715], [7.982, 3.193, 14.751], [2.995, 9.027, 11.865], [1.2, 2.058, 14.122], [1.411, 6.859, 15.146], [3.429, 1.644, 8.761], [2.915, 7.761, 18.69], [9.831, 6.142, 17.576], [0.139, 9.14, 13.576], [0.006, 7.786, 14.753], [3.452, 3.458, 14.403], [2.247, 5.801, 14.056], [7.577, 2.115, 17.501], [5.441, 1.376, 13.353], [4.257, 9.098, 14.076], [4.369, 3.561, 15.974], [4.462, 4.961, 12.552], [4.477, 8.424, 15.732]]}, "run_times": ["melt and quench of 2 cells with the learned potential PET-MAD, 64 runs (163 atoms): 3,071 to 5,896 s each on 4 vCPUs (AMD EPYC, Intel Xeon).", "r²SCAN relaxation, 128 runs (163 atoms): 116 to 960 s each on 16 vCPUs (AMD EPYC, Intel Xeon).", "HSE06 single point, 4 runs (163 atoms): 497 to 855 s each on 16 vCPUs (AMD EPYC, Intel Xeon)."]}